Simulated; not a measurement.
{"formula": "LiNiAlF6", "space_group": "P4_2nm", "property": "magnetic ground state among collinear orders", "method": {"name": "r²SCAN+U (U = 2.4 eV on Ni)", "program": "dft", "known_error": "On oxides and halides with a U in our tests, it told rightly whether a magnet has a net moment or is an antiferromagnet in 158 of 184, missed measured ordered moments by 0.3 μB on average, and gave an order to 10 of 11 that really have none. Its competing phases and elements may have used any of our builds. Put on one zero, their energies agreed within 0.13 meV per atom in nine of ten, but about one magnetic run in fifty ended in another state."}, "notes": ["The moments are spins alone, and a site's is that within a sphere whose radius is about 0.4 of its atom's shortest bond.", "In our tests on five chlorides and bromides, the gap in r²SCAN with a U was up to 1.5 eV too narrow. We have tested no fluoride, whose gap may be several eV too narrow."], "caution": "Some of these results are doubtful; see the notes after them.", "values": {"magnetic_order": "antiferromagnetic", "kind_of_order_is_decided_in_this_method": true, "net_moment_μB_per_formula_unit": 0.0, "site_moments_μB": {"Ni": [1.76, -1.76]}, "list_of_orders": [{"order": "the ground state's order (spins opposed in half of the Ni–Ni pairs at 4.54 Å and half at 5.44 Å)", "energy_meV_per_magnetic_atom": -0.6}, {"order": "parallel spins", "energy_meV_per_magnetic_atom": 0}, {"order": "spins opposed in all of the Ni–Ni pairs at 4.54 Å and half at 5.44 Å", "energy_meV_per_magnetic_atom": 0.1}, {"order": "spins opposed in none of the Ni–Ni pairs at 4.54 Å and half at 5.44 Å", "energy_meV_per_magnetic_atom": 0.1}]}, "structure": {"cell": {"a": 4.542, "c": 8.787}, "sites": [["Li", "2a", 0, 0, 0], ["Ni", "2a", 0, 0, 0.3287], ["Al", "2a", 0, 0, 0.6656], ["F", "4c", 0.19, 0.19, 0.5124], ["F", "4c", 0.1898, 0.1898, 0.8177], ["F", "4c", 0.217, 0.217, 0.1649]], "relaxed_in": "r²SCAN+U (U = 2.4 eV on Ni)", "starting_structure": "a calculated one from the Alexandria database"}, "ground_state": {"method": "r²SCAN+U", "program": "dft", "energy_above_hull_meV_per_atom": 0}, "notes_on_the_results": {"notes": ["By their coarse meshes of k-points, the list's energies can be several meV off.", "The lowest orders that were compared lie within 1 meV per magnetic atom of each other, so in this method the crystal would order only below about 10 K, if at all, unless other pairs of spins couple more strongly.", "Spins are opposed in half of the Ni–Ni pairs at 4.54 Å and in half at 5.44 Å. The spins form (100) layers 2.3 Å apart, two up and two down.", "This is the lowest state found from eight collinear starts. The list's distances and energies, per Ni, are from rougher runs with fewer k-points, on the structure relaxed from parallel spins. With the full k-points, and relaxed only where that promised a gain, this state lies 0.6 meV per Ni below parallel spins. Relaxing this order promised next to no gain, so its structure is the one to which the parallel start relaxed. The list leaves out further states, from +0.2 up."]}}